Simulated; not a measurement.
{"formula": "LiVO2(TeO3)", "space_group": "P2_12_12_1", "property": "point defect", "of": {"defect": "O vacancy", "site": ["O", "4a", 0.1843, 0.6758, 0.0811]}, "method": {"name": "DD-RSH-CAM supercell at one k-point, with the atoms held where r²SCAN left them after a search in PBEsol, and corrected for its size", "program": "Our DFT code for the hybrid's energies, with VASP 6.6.1 for the search and the defect's orbitals, our DFT code for the band gap and the permittivities, and pydefect 0.10.1 for the correction", "known_error": "Seven anion vacancies' levels were 0.2 eV from measured ones on average. Those checks against measurement, and any on this hybrid's levels in the notes, took its energies from VASP, and weren't repeated with our DFT code's, which are used here."}, "notes": ["Only the nearest neighbours are listed, so longer bonds may be left out.", "The remaining notes are on the crystal's structure and ground state.", "In a chromate or an alkali metal's vanadate, the gap in r²SCAN can be too wide, as four were by 15 to 23% in our tests."], "caution": "Some of these results are doubtful; see the notes after them.", "structure": {"cell": {"a": 5.132, "b": 8.331, "c": 9.577}, "sites": [["Li", "4a", 0.037, 0.1195, 0.0262], ["V", "4a", 0.0419, 0.4767, 0.1482], ["Te", "4a", 0.037, 0.1845, 0.6466], ["O", "4a", 0.1589, 0.508, 0.3094], ["O", "4a", 0.1647, 0.0238, 0.5312], ["O", "4a", 0.1843, 0.6758, 0.0811], ["O", "4a", 0.2156, 0.1006, 0.8077], ["O", "4a", 0.2124, 0.3244, 0.0897]], "relaxed_in": "r²SCAN", "starting_structure": "a calculated one from the Materials Project"}, "values": {"host_band_gap_eV": 5.24, "stable_charges": [2, 1, 0], "further_charges_may_be_stable": true, "transition_levels": [{"charges": "+2/+1", "above_valence_band_eV": 1.74, "below_conduction_band_eV": 3.5}, {"charges": "+1/0", "above_valence_band_eV": null, "below_conduction_band_eV": null}]}, "ground_state": {"method": "r²SCAN", "program": "our DFT code", "energy_above_hull_meV_per_atom": 0, "magnetic_order": "none"}, "notes_on_the_results": {"notes": ["Charges from +2 to 0 were calculated, in a supercell of 64 atoms whose images lie 9.8 Å apart. There, at one mean-value k-point, away from Γ, VASP relaxed nine defect structures with PBEsol, and then, with r²SCAN, the best at each charge that the defect held. A relaxation stops, often at its first step in the second functional, once it is predicted to gain under 4 meV more in the first or 8 meV in the second, and that gain is counted. One that runs out of steps may have up to 50 meV left. The size correction (after Kumagai and Oba) uses a static permittivity of 11 to 21 by axis. Of three sites it is on the one that is lowest at a charge of +2, by 0.25 and 0.35 eV in PBEsol. Its other charges were started only there, and on another site its levels may differ. Of the five sites that O has, only three were calculated.", "VASP then ran DD-RSH-CAM on four of the defect's structures and on the perfect cell, with the atoms held. Those are the states that were stable in r²SCAN or might become so, and the hybrid hasn't tested any other charge. The valence-band top is the perfect cell's highest level, moved by r²SCAN's step from its k-point to the true top, and the gap of 5.2 eV is DD-RSH-CAM's by our DFT code. These values leave out spin–orbit coupling, which hardly changes the ground state's gap. DD-RSH-CAM's share of exact exchange falls from 100% at short range to 23% at long range, which is the inverse of the crystal's electronic permittivity, and is half way between at 0.4 Å. Where a band edge is made of d levels whose shell isn't full, DD-RSH-CAM's gap can be far too wide: by 1 to 3 eV in the monoxides from MnO to NiO (Liu et al., 2020, J. Phys.: Condens. Matter 32, 015502). In our tests it is 0.7 eV too wide in TiO₂, whose shell is empty, and in LiCoO₂, whose cobalt has no moment, it is 6.5 eV where HSE06 gives 4.2. Our DFT code then ran each of VASP's DD-RSH-CAM supercells again, with its own PAW files, starting from VASP's spins, and sought no other spin. The hybrid's energies and forces, the potentials for its size corrections and the perfect cell's levels are all our DFT code's. VASP's runs give only the shapes and heights of the defect's orbitals, which decide whether a state counts, and the atoms' shares of the spin.", "As the Fermi level rises through the gap, the defect's charge goes from +2 to +1, then 0. (+2/+1) lies 1.74 eV above the valence-band top and 3.50 eV below the conduction-band bottom. (+1/0) isn't settled: at a charge of 0, a further electron may well be held like the one before it, but this method can't show by how much. It isn't known whether the defect can turn negative.", "Counting from the valence-band top, the study from r²SCAN's energies, in HSE06's gap of 4.0 eV, has (+2/+1) at 2.27 eV; (+1/0) at 3.48 eV. That puts (+2/+1) 1.75 eV and (+1/0) 0.54 eV below HSE06's conduction-band bottom.", "At a charge of +2, one O atom nearby moves 1.4 Å, to lie between two empty sites, and then has 1 V at 1.81 Å and 1 Te at 1.92 Å. At a charge of +1, with one unpaired electron and 84% of the atoms' spin on one V, one O atom nearby moves 1.3 Å, to lie between two empty sites, and then has 1 V at 1.81 Å and 1 Te at 1.91 Å.", "At a charge of +1, DD-RSH-CAM leaves a force of 2.0 eV/Å, net of any in the perfect cell, on an atom, so that state might gain up to some tenths of an eV by relaxing.", "These further numbers aren't settled. By DD-RSH-CAM's own states, at +2, +1 and 0, (+1/0) lies 0.39 eV inside the conduction band.", "The remaining notes are on the crystal's structure and ground state.", "Learned potentials relaxed some other structures of this formula and put them higher, and DFT didn't calculate them, so one may still be lower."]}, "run_times": {"this_property": ["Our DFT code, r²SCAN DFPT permittivity and Born charges with their ground state (32 atoms, 24 k-points, further k-points of its own for the field's response): 31 s on 16 vCPUs (Intel Xeon).", "Our DFT code, RPA@r²SCAN dielectric matrix at one q-point with its ground state (32 atoms, 2 k-points, 1,708 empty bands, 150 eV screening cutoff): 1.8 min on 16 vCPUs (Intel Xeon).", "Our DFT code, DD-RSH-CAM single point (32 atoms, 45 k-points): 9.0 min on 16 vCPUs (Intel Xeon).", "Our DFT code, r²SCAN single point (32 atoms, 24 k-points): 14 s on 4 vCPUs (Intel Xeon).", "Our DFT code, HSE06 single point (32 atoms, 45 k-points): 3.2 min on 16 vCPUs (Intel Xeon).", "Our DFT code, r²SCAN single point with band energies (32 atoms, 54 k-points, bands at 4 k-points): 7 s on 16 vCPUs (AMD EPYC).", "Our DFT code, r²SCAN DFPT Γ-point phonons, permittivity and Born charges with their ground state (32 atoms, 24 k-points, further k-points of its own for the field's response): 2.3 min on 16 vCPUs (Intel Xeon).", "pydefect, finite-size charge corrections, 17 runs: 1 to 4 s each on 4 vCPUs (AMD EPYC), summing to 41 s.", "Our DFT code, DD-RSH-CAM single point of a supercell, 5 runs (1 k-point): from 6.4 min (64 atoms) to 18 min (63 atoms, spin-polarised) on 4 vCPUs (Intel Xeon), summing to 62 min.", "Its runs, timed or not, include those on the perfect crystal, and the semilocal search for the defect's structures."]}}